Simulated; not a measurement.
{"formula": "Rb2LiAlBr6", "space_group": "P-3m1", "property": "effective masses", "method": {"name": "r²SCAN+rVV10 without spin–orbit coupling or phonons, as the bare bands' conductivity masses, averaged over each edge's carriers at 300 K", "program": "The DFT code and BoltzTraP2 26.3.1", "known_error": "In our tests against HSE06 with spin–orbit coupling, r²SCAN's mean masses were 8% off for the electrons of 12 semiconductors and 13% off for the holes of nine, which were mostly too light."}, "notes": ["A carrier's mass is the harmonic mean over directions.", "The distance to the next band is the least at one k-point, among the states within 0.1 eV of the edge.", "The remaining notes are on the crystal's structure and ground state.", "The gap of a halide in r²SCAN+rVV10 is typically 25 to 35% too narrow, by our tests."], "values": {"electron_mass_mₑ": 0.54, "electron_masses_by_direction_mₑ": {"in the ab plane": 0.41, "along c": 1.4}, "electron_density_of_states_mass_mₑ": 0.58, "effective_density_of_conduction_states_at_300_K_per_cm3": 1.1e+19, "conduction_bottom_at": "Γ", "distance_to_the_next_conduction_band_eV": 1.78, "hole_mass_mₑ": 1.4, "hole_masses_by_direction_mₑ": {"in the ab plane": 1.2, "along c": 2.3}, "hole_density_of_states_mass_mₑ": 1.4, "effective_density_of_valence_states_at_300_K_per_cm3": 4e+19, "valence_top_at": "Γ", "distance_to_the_next_valence_band_eV": 0.16}, "structure": {"cell": {"a": 7.303, "c": 6.29}, "sites": [["Rb", "2d", "1/3", "2/3", 0.2622], ["Li", "1a", 0, 0, 0], ["Al", "1b", 0, 0, 0.5], ["Br", "6i", 0.1617, 0.8383, 0.7316]], "relaxed_in": "r²SCAN+rVV10", "starting_structure": "a calculated one from the Alexandria database"}, "ground_state": {"method": "r²SCAN+rVV10", "program": "dft", "energy_above_hull_meV_per_atom": 13, "magnetic_order": "none"}, "run_times": {"this_property": ["r²SCAN+rVV10 single point with band energies, 2 runs (10 atoms, 48 k-points): 8 s (bands at 8 k-points) and 12 s (bands at 27 k-points) on 4 vCPUs (Intel Xeon).", "r²SCAN+rVV10 single point with band energies, 4 runs (10 atoms, 48 k-points): from 5 s (bands at 131 k-points) to 12 s (bands at 320 k-points) on 16 vCPUs (Intel Xeon), summing to 33 s.", "BoltzTraP2, band interpolation and Boltzmann transport (10 atoms, 6 bands, 258 irreducible k-points): 6 s on 4 vCPUs (AMD EPYC).", "Together these used 11 vCPU-minutes."]}}